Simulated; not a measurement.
{"formula": "C14H14Cl2Sn", "space_group": "C2/c", "property": "relaxed structure and formation energy", "method": {"name": "r²SCAN+rVV10", "program": "dft", "known_error": "On molecular and organic crystals with hydrogen in our tests, none with a Hubbard U, it put 14 formation energies 0.1 eV per atom below their measured enthalpies, and made volumes 5% too small, on average. Its competing phases and elements may have used any of our builds. Put on one zero, their energies agreed within 0.13 meV per atom in nine of ten, but about one magnetic run in fifty ended in another state."}, "notes": ["The values with spin–orbit coupling rest on a further run, with no atom moved. All the others leave it out.", "The hull is built from a list of measured and predicted phases of these elements, in the same method. Most of those were relaxed by a learned potential and then loosely by DFT, which in a few left the potential's cell as it was.", "The formation energy leaves out zero-point energy, which matters with so much hydrogen.", "The cohesive energy is relative to free atoms, and not to free molecules.", "An organic compound can lie far above the hull and still keep, since its bonds change only over high barriers.", "The groups are judged by their atoms' distances, and leave out bonds to metals.", "A label such as C1 counts that element's sites, in the structure's order.", "Our list of phases has no other structure of this formula, so none was compared.", "In a crystal of molecules, the gap in r²SCAN+rVV10 was typically 35 to 45% narrower than by G₀W₀ in our tests."], "structure": {"cell": {"a": 23.567, "b": 4.702, "c": 11.995, "beta": 92.78}, "sites": [["Sn", "4e", 0, 0.0219, 0.25], ["C", "8f", 0.08, 0.1805, 0.3216], ["C", "8f", 0.1216, 0.0487, 0.848], ["C", "8f", 0.1252, 0.1747, 0.9538], ["C", "8f", 0.1593, 0.1389, 0.7687], ["C", "8f", 0.1659, 0.3808, 0.9802], ["C", "8f", 0.1998, 0.3462, 0.7949], ["C", "8f", 0.2034, 0.4668, 0.9009], ["H", "8f", 0.0676, 0.2963, 0.3952], ["H", "8f", 0.0945, 0.3314, 0.2601], ["H", "8f", 0.0958, 0.1077, 0.0155], ["H", "8f", 0.1572, 0.0426, 0.6862], ["H", "8f", 0.1679, 0.4753, 0.0629], ["H", "8f", 0.229, 0.4131, 0.733], ["H", "8f", 0.2352, 0.3721, 0.4211], ["Cl", "8f", 0.0287, 0.3136, 0.6128]], "relaxed_in": "r²SCAN+rVV10", "before_relaxation": {"source": "a measured one from the Crystallography Open Database", "space_group": "C2/c", "cell": {"a": 23.771, "b": 4.802, "c": 12.081, "beta": 92.56}, "sites": [["Sn", "4e", 0, 0.0075, 0.25], ["C", "8f", 0.0785, 0.1737, 0.3146], ["C", "8f", 0.1206, 0.0502, 0.8438], ["C", "8f", 0.1237, 0.165, 0.9499], ["C", "8f", 0.158, 0.1448, 0.7666], ["C", "8f", 0.1636, 0.3673, 0.9782], ["C", "8f", 0.1976, 0.3477, 0.7947], ["C", "8f", 0.2007, 0.458, 0.9008], ["H", "8f", 0.0716, 0.2854, 0.3816], ["H", "8f", 0.0942, 0.2992, 0.2588], ["H", "8f", 0.0983, 0.1044, 0.0035], ["H", "8f", 0.1563, 0.0694, 0.6938], ["H", "8f", 0.1654, 0.4436, 0.0508], ["H", "8f", 0.2228, 0.4111, 0.7411], ["H", "8f", 0.2282, 0.4048, 0.4204], ["Cl", "8f", 0.0268, 0.3129, 0.6128]]}}, "values": {"formation_energy_eV_per_atom": -0.125, "energy_above_hull_meV_per_atom": 138, "cohesive_energy_eV_per_atom": 4.86, "band_gap_eV": 3.08, "gap_is_direct": false, "least_direct_gap_eV": 3.24, "density_g_per_cm3": 1.86, "volume_Å3_per_atom": 10.71, "magnetic_order": "none", "formation_energy_with_spin_orbit_eV_per_atom": -0.125, "band_gap_with_spin_orbit_eV": 3.08, "least_direct_gap_with_spin_orbit_eV": 3.24, "covalent_groups_of_non_metals_per_formula_unit": {"C7H7": 2}, "dimensions_of_bonding": 0, "is_polar": false, "nearest_neighbours_Å": {"C–H": 1.08, "C–C": 1.39, "Sn–C": 2.17, "Sn–Cl": 2.4}, "neighbours": {"Sn": "2 C at 2.17 Å (140° apart) and 2 Cl at 2.40 Å [SnC₂Cl₂, with angles of 98, 103 and 140°]", "C1": "2 H at 1.09 Å (109° apart), 1 C at 1.48 Å and 1 Sn at 2.17 Å (C–C–Sn 113°)", "C2": "3 C (2 at 1.40 and 1 at 1.48 Å)", "C3, C4, C5, C6 and C7": "1 H at 1.08 to 1.09 Å and 2 C at 1.39 to 1.40 Å (C–C–C 120 to 121°)", "H1, H2, H3, H4, H5, H6 and H7": "1 C at 1.08 to 1.09 Å", "Cl": "1 Sn at 2.40 Å"}, "lowest_mixture_of_other_formulas": [{"formula": "CH4", "space_group": "I-43m", "share_of_atoms": 0.565, "formation_energy_eV_per_atom": -0.258, "structure_is_from": "the Materials Project"}, {"formula": "C", "share_of_atoms": 0.339}, {"formula": "SnCl2", "space_group": "Pnma", "share_of_atoms": 0.097, "formation_energy_eV_per_atom": -1.218, "structure_is_from": "the Materials Project"}], "energy_above_that_mixture_meV_per_atom": 138}, "measured": ["Measured at 123 K: a = 23.771 Å, b = 4.802 Å, c = 12.081 Å and β = 92.56° (Lo and Ng, Acta Crystallographica E, 2009; COD 2221851). The relaxed volume is 3.6% smaller. In the measured cell, the relaxed fractional coordinates put every atom but H within 0.10 Å of its measured place, and every H within 0.23 Å. A measured place of H is often rough, above all where it was found with X-rays, which hardly see H and put it too near the atom that it is bonded to."], "notes_on_the_results": {"notes": ["DFT reaches this structure both by itself and after a learned potential has taken the relaxation's first steps. No distortion of lower symmetry was looked for, except any that an order of spins or orbitals brings, so the crystal may be unstable against one.", "The strongest bonds, judged by their lengths, form separate SnC₁₄H₁₄Cl₂ groups, and the shortest contact between those is H–H at 2.29 Å. Between atoms other than H it is C–C at 3.39 Å.", "The formation energy is relative to grey Sn, graphite, H₂ molecules and Cl₂ molecules.", "No moments survive from a start with parallel spins.", "The band gap is indirect, from the zone-boundary point k = (0.5, 0.5, −0.5) to the zone-boundary point k = (1, 0, 0). The least direct gap lies at a point near k = (1, 0.47, 0). Here k is in the reciprocal axes of the conventional cell."]}, "run_times": {"relaxation_and_ground_state": ["The learned potential PET-MAD, first guess at the structure, which DFT may not use (62 atoms): 31 s on 4 vCPUs (AMD EPYC).", "r²SCAN+rVV10 single point, 3 runs (62 atoms): from 8 s (10 k-points) to 15 s (25 k-points, spin-polarised) on 16 vCPUs (AMD EPYC), summing to 38 s.", "r²SCAN+rVV10 relaxation, 5 runs (62 atoms): from 11 s (25 k-points, 2 steps) to 44 s (25 k-points, 13 steps) on 16 vCPUs, summing to 2.1 min.", "r²SCAN+rVV10 single point with band energies, 3 runs (62 atoms, 25 k-points): from 12 s (bands at 15 k-points) to 27 s (bands at 20 k-points) on 16 vCPUs, summing to 52 s.", "r²SCAN+rVV10+SOC single point with band energies (62 atoms, 10 k-points, bands at 12 k-points): 17 s on 16 vCPUs (AMD EPYC).", "Together these used 64 vCPU-minutes."]}}